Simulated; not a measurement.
{"formula": "Rb2SrThS4", "space_group": "P2/m", "property": "point defect", "of": {"defect": "Th vacancy"}, "method": {"name": "r²SCAN+rVV10 supercell at one k-point, searched from several starting structures in PBEsol, corrected for its size, and set against HSE06's band edges", "program": "VASP 6.6.1, with our DFT code for the band edges and the permittivity, and pydefect 0.10.1 for the correction", "known_error": "This sort of defect wasn't checked systematically, but donors' levels deeper than 0.1 eV were 0.4 eV from measured ones on average, and anion vacancies' 0.6 eV, and localised holes were up to 0.8 eV too deep; formation energies were 0.5 eV off for Schottky and Frenkel pairs, nearly all in halides, and a like calculation of neutral oxygen vacancies was 0.8 eV off."}, "notes": ["Charges from +4 to −4 were calculated, in a supercell of 48 atoms whose images lie 11.3 Å apart. There, at one mean-value k-point, away from Γ, VASP relaxed 69 defect structures with PBEsol, and then, with r²SCAN+rVV10, the best at each charge that the defect held. A relaxation stops, often at its first step in the second functional, once it is predicted to gain under 4 meV more in the first or 8 meV in the second, and that gain is counted. One that runs out of steps may have up to 50 meV left. The size correction (after Kumagai and Oba) uses a static permittivity of 7.2 to 12.3 by axis.", "The remaining notes are on the crystal's structure and ground state.", "The gap in r²SCAN+rVV10 is typically 20 to 30% too narrow, by our tests."], "caution": "Some of these results are doubtful; see the notes after them.", "structure": {"cell": {"a": 7.405, "b": 4.277, "c": 7.987, "beta": 107.87}, "sites": [["Rb", "1a", 0, 0, 0], ["Rb", "1e", 0.5, 0.5, 0], ["Sr", "1f", 0, 0.5, 0.5], ["Th", "1g", 0.5, 0, 0.5], ["S", "2m", 0.2556, 0, 0.701], ["S", "2n", 0.2831, 0.5, 0.3007]], "relaxed_in": "r²SCAN+rVV10", "starting_structure": "a calculated one from the Alexandria database"}, "values": {"host_band_gap_eV": 3.2, "stable_charges": [2, 1, 0, -3, -4], "further_charges_may_be_stable": true, "transition_levels": [{"charges": "+2/+1", "above_valence_band_eV": 0.7, "below_conduction_band_eV": 2.51}, {"charges": "+1/0", "above_valence_band_eV": 1.01, "below_conduction_band_eV": 2.19}, {"charges": "0/-3", "above_valence_band_eV": null, "below_conduction_band_eV": null}, {"charges": "-3/-4", "above_valence_band_eV": 2.53, "below_conduction_band_eV": 0.67, "kind": "hole localised at the defect"}], "formation_energy_with_fermi_level_at_valence_band_top_eV": {"+4": 1.55, "+3": 1.79, "+2": 1.41, "+1": 2.11, "0": 3.12, "-1": 5.07, "-2": 6.51, "-3": 7.94, "-4": 10.47}, "formation_energy_with_fermi_level_in_mid_gap_eV": 3.12, "growth_for_these_energies": {"favours_the_defect": "most", "chemical_potentials_from_elements_at_0_K_eV": {"Th": -6.84}, "in_equilibrium_with": ["solid Rb₂ThS₃ from Alexandria", "solid Rb₂S₃ from the Materials Project"]}, "opposite_growth": {"chemical_potentials_from_elements_at_0_K_eV": {"Th": -0.36}, "in_equilibrium_with": ["elemental Rb", "solid Rb₂ThS₃ from Alexandria", "solid ThS from the Materials Project"], "adds_to_formation_energy_eV": 6.48}, "unpaired_electrons": {"+2": 0, "+1": 1, "0": 0, "-3": 1, "-4": 0}, "capture_of_a_carrier": {"charge_before": -1, "captures": "hole", "zero_phonon_line_eV": 1.95, "relaxation_energy_eV": 1.56, "mean_phonon_energy_meV": 11, "huang_rhys_factor": 145.6, "classical_barrier_to_nonradiative_capture_eV": 0.02, "emission_peak_if_radiative_eV": null, "emission_width_at_300_K_eV": null}}, "ground_state": {"method": "r²SCAN+rVV10", "program": "our DFT code", "energy_above_hull_meV_per_atom": 1, "magnetic_order": "none"}, "notes_on_the_results": {"notes": ["Aligned by the mean electrostatic potential, HSE06's valence-band top lies 0.37 eV below r²SCAN+rVV10's, and its conduction-band bottom 0.17 eV above r²SCAN+rVV10's, whose gap is 2.66 eV with the supercell's settings. These values leave out spin–orbit coupling, which hardly changes the ground state's gap. Unless it is said below, a deep level stays put while those edges move, so its depth changes by that edge's shift.", "The level (0/−3) isn't settled, since if the localised hole comes out too deep, it comes out too near the valence band. The crossing (0/−4) doesn't depend on that, and lies 1.84 eV above the valence-band top. At the level (−3/−4) the hole is localised on a pair of S that were 6.22 Å apart. Its energy is taken from the orbital that it empties, in the distorted cell with that orbital filled, since r²SCAN would spread it out, and moves with the valence-band top from r²SCAN to HSE06.", "At a charge of −4, its 6 nearest S (at first 2.76 to 2.85 Å away) move about 0.4 Å outwards. At a charge of 0, one S atom nearby moves 3.7 Å, into the empty site, and then has 2 S at 2.11 Å. At a charge of +1, with one unpaired electron and 70% of the atoms' spin on two S, one S atom nearby moves 3.4 Å, into the empty site, and then has 2 S at 2.04 to 2.08 Å. At a charge of +2, one S atom nearby moves 3.2 Å, into the empty site, and then has 3 S at 2.05 to 2.13 Å. At a charge of −3 the defect has the localised hole. It is shared by two S, which close from 6.22 to 6.01 Å and hold 40% of its orbital each.", "At a charge of +4 it or the atoms near it can rearrange, but the best such structure that was found misses being stable by 0.14 eV where it comes nearest: one S atom nearby moves 3.4 Å, into the empty site, and then has 3 S at 2.03 to 2.11 Å, and 6 atoms have between them formed 4 S–S bonds of 2.03 to 2.11 Å.", "These energies put the crystal 1 meV per atom above its competing phases of other formulas, which is within the functional's error, so it is taken as level with them, which narrows the chemical potentials' range or fixes them.", "At a charge of −1 the defect can capture a hole from the valence-band top, which frees 1.95 eV. The atoms then move, by 9.7 amu^½ Å in mass-weighted distance, and give 1.56 eV to phonons, so the emission peaks at 0.38 eV. Of that relaxation, 0.22 eV is the correction for the cell's size, mostly for the ions' polarisation beyond it. The motion and its forces are only those within the cell. By the forces that set off that motion, the phonons' mean energy is 11 meV, and so the Huang–Rhys factor is 146. That makes the band 0.31 eV wide at half its height in the cold, and 0.67 eV at 300 K. The two states' parabolas cross 0.02 eV up, which is the classical barrier to capture without light. Any error in HSE06's gap passes into these energies. This capture is at the level (0/−1), 1.95 eV above the valence-band top and 1.26 eV below the conduction-band bottom. That isn't among the levels above, since the state at a charge of −1 misses being stable by 0.34 eV where it comes nearest. In that state, with one unpaired electron and 75% of the atoms' spin on two S, one S atom nearby moves 3.4 Å, into the empty site, and then has 1 S at 2.08 Å. Stiff modes rule the phonons' mean energy, so the Huang–Rhys factor is a lower bound. By these energies so much of what the capture frees goes to phonons that it would hardly give light, so its peak and width are only for information. The hole is taken from its band's edge, though by this method it first traps itself in this crystal, by 0.19 eV, which would lower the zero-phonon line by as much. In our tests in GaN, this method's emission peaks were 0.15 to 0.9 eV too low.", "At a charge of −2 or above, the vacancy's holes can bond the anions around it in many ways. So further starting structures brought those anions together, or moved one towards the empty site. The most promising new structures, if any, were also relaxed in r²SCAN+rVV10, and count where it finds them clearly lower. A still lower one isn't ruled out. Much of the conduction-band bottom lies on Th, whose 5f levels r²SCAN+rVV10 misplaces, so the defect's levels are less sure than usual.", "With the Fermi level at the conduction-band bottom, Sr on Th's site and a distant vacancy of Sr together cost 1.5 eV less, so there this vacancy may turn into such a pair. By this method a hole also traps itself in the perfect crystal, by 0.19 eV, so no more than the rest of its depth binds it to the defect.", "These numbers aren't settled, and are only for information. Counted from the valence-band top, the runs put the level (0/−3) at 1.61 eV.", "With the Fermi level less than 0.59 eV below the conduction-band bottom its energy is below zero, so it would form until it had pushed the Fermi level back.", "The size correction reaches 3.6 eV, so the energy at a charge of +4 and −4 is less sure. At a charge of +2 it has in effect become S on Th's site beside a vacancy of S. No barrier to that change was calculated, so a plain vacancy may persist, with other levels. Only the nearest neighbours are listed, so longer bonds may be left out. HSE06 often makes so wide a gap too narrow, by a few tenths of an eV or, in the widest, by over 2 eV, so levels may lie further from one edge or both than is given, and one just inside the true gap may be missed. The edges' error also passes into the formation energies of charged states, and of those with a shallow or localised carrier."]}, "run_times": {"this_property": ["Our DFT code, r²SCAN single point, 2 runs (8 atoms): 8 s (36 k-points) and 12 s (168 k-points) on 4 vCPUs.", "Our DFT code, r²SCAN single point with band energies, 3 runs (8 atoms): from 12 s (36 k-points, bands at 30 k-points) to 15 s (36 k-points, bands at 108 k-points) on 4 vCPUs, summing to 40 s.", "Our DFT code, HSE06 single point with band energies (8 atoms, 48 k-points, bands at 4 k-points): 67 s on 16 vCPUs (Intel Xeon).", "Our DFT code, r²SCAN DFPT Γ-point phonons, permittivity and Born charges with their ground state (8 atoms, 60 k-points, further k-points of its own for the field's response): 36 s on 16 vCPUs (Intel Xeon).", "pydefect, finite-size charge corrections, 77 runs: 2 to 5 s each on 4 vCPUs, summing to 3.9 min.", "Its runs, timed or not, include those on the perfect crystal, and any on an element, but not those behind its hull of competing phases."]}}